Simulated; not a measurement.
{"step": "NiCp(NO)* → Ni(cyclo[CCHCHCHCH])(NO)* + H*", "covered_by": "I*, 5 in the cell, or 4.3 a nm²", "abbreviations": {"Cp": "cyclopentadienyl, C5H5"}, "face": "NiSi(111)", "about": "Part of a network of reactions for the thermal atomic layer deposition of NiSi on itself. The slab was cut from the crystal at rev-vdW-DF2's lattice (a = 5.156, b = 3.364, c = 5.600 Å), and is 8.2 Å thick, with its lowest 57% of atoms held and Ni and Si outermost. In rev-vdW-DF2 it had the lowest surface energy, by only 1 to 3%, of 39 endings of 9 low-index faces that aren't polar, each in its smallest cell, at chemical potentials midway between those of the film's equilibria with its two neighbouring solids. In rev-vdW-DF2's tests of this slab with Cl, CO and an adatom, a finer k-mesh than the energies' moved an energy of adsorption by up to 0.01 eV (0.8%), a wider cell (where the site was the same) by 0.009 eV (0.7%), and more held layers by 0.03 eV (2.3%), where the percentages are of those energies' mean size.", "method": "Plane-wave PAW DFT in our DFT code. rev-vdW-DF2 made the structures and vibrations, from starts that learned potentials proposed, and r²SCAN+rVV10, optB88-vdW and RPBE are single points on those structures. optB88-vdW is close kin to rev-vdW-DF2, so their agreement shows little. RPBE has no dispersion, so it binds large fragments too weakly, to the slab and to each other. A star marks what is adsorbed. Energies are electronic, with no zero-point energy unless they say so. PET-MAD ran with D3 dispersion. The slab is Ni42Si48, with its lowest 51 atoms held, in a cell of 1.16 nm² by 27.5 Å, with a dipole correction. Its k-mesh is 2×2 shifted for structures and 3×3 shifted for energies, which are extrapolated from a Gaussian smearing of 0.2 eV. Each energy had a search for lower electronic states. rev-vdW-DF2's also tested for a magnet, and the other methods have spin only where it found one. In a bond or a structure the slab's atoms are marked (s) and the layer's (l), and z is from the slab's highest atom under the layer alone. Atoms count as bonded within 1.22 times the sum of their covalent radii plus 0.1 Å, and hollows of different stacking aren't told apart. Wavenumbers are with the slab held still, so by the reduced mass the stretch of a bond to one of its atoms is too low, by up to about half where that atom is much the lighter. The layer is held still too, so the stretch of a heavy atom's bond to one of its light atoms can be several times too low. The layer's copies are spectators, and whatever the equation names is added to them. Every structure has that same count, which stay whole on the slab but are arranged anew, and its energy is taken against the layer alone, as its own search arranged it, which needn't be the lowest way. What is added can squeeze the spectators into the rest of a small cell, which can cost more than on a wide face at this coverage. Only a metal atom that is added, bare or in a complex, may bond to spectators, and not if one of its ligands is their like. Any other bond to one counts as another species, and so as another step. Whether such a layer would form, or last at a process's temperature, isn't tested here. Each reactant and product is at its lowest found, in a cell of its own with the whole layer. But NiCp(NO)* was sought by landing the free molecule, so a lower form may lie behind a barrier. A path may pass through such a form, and the values still count from the given one.", "the_layer_alone_in_rev-vdW-DF2": {"copies_by_their_bonds": {"I to 1 Ni and 1 Si": 3, "I to 1 Si": 2}}, "search": "The learned potential PET-MAD began 18 scans and 40 guesses with the bonds half made, tried tops in 160 further arrangements of the spectators, and refined the lowest. DFT tried 3 of its lowest paths, and a lower one may exist. Moves between sites, of the spectators too, are taken to be faster than the step.", "known_errors": ["Against 15 barriers of small molecules on Ru, Rh, Ir and NiAl, derived from measurements (three are those of functionals that match molecular beams, one of them RPBE), the mean absolute error was 0.41 eV (46% of the mean size) in rev-vdW-DF2, 0.50 (55%) in r²SCAN+rVV10, 0.35 (39%) in optB88-vdW and 0.16 (18%) in RPBE. On average rev-vdW-DF2 put the 7 from the gas 0.56 eV (77%) too low, the 5 splittings on the surface 0.29 eV (31%) too low and the 3 recombinations 0.28 eV (22%) too high. In rev-vdW-DF2, 29 differences between them of over 0.2 eV (0.87 on average) were 58% off, and 86% had the right sign. So rev-vdW-DF2 missed our pass mark (0.2 eV and 25%, with differences under 50% off and 85% right in sign). RPBE met it. Trends between faces are barely tested. No measured case had a halogen, a precursor or a large ligand, or was on Mo or a silicide.", "In all 26 whole reactions that were checked against tabulated enthalpies (of metal halides, carbonyls and RuO₄), all four methods put the way from the gaseous precursor to the film too far uphill, by a mean 1.6 to 1.9 eV a molecule (47% to 57% of the mean size). Their spread doesn't show this error, and how it's shared among the steps is unknown.", "That check is of clean faces. Among spectators only two values were checked, water's binding among O on Ru and CO's barrier to burning among O on Rh (with 0.44 of a layer, against the measured 0.5), and the mean absolute error was 0.18 eV (20% of the mean size) in rev-vdW-DF2, 0.33 (37%) in r²SCAN+rVV10, 0.18 (21%) in optB88-vdW and 0.27 (30%) in RPBE. These are too few for a pass.", "A lower arrangement may exist. A fragment that is no step's reactant has seldom had such a start.", "Of 161 random states and tops on covered faces, a search twice as long from another seed found one lower by over 0.1 eV for 29 (18%), by 1.12 eV at most, and only a higher one for 25. It found one for 1 of the 2 that had none.", "In 14 random cases with no spin in the narrower cells, VASP's r²SCAN+rVV10 gave the saddles' heights over their two ends within 0.008 eV of this program's on average (1.0% of their mean size), and 0.04 eV at worst."], "outcome": "The top is a saddle that was converged on DFT's forces, with a negative curvature along its mode. DFT relaxations from its two sides gave the structures before and after it. Those could stop at 0.05 eV/Å, so either may be a shelf and no true minimum.", "top_above_the_reactants_eV": {"covered": {"rev-vdW-DF2": 2.16, "r²SCAN+rVV10": 2.15, "optB88-vdW": 2.22, "RPBE": 2.25, "range": "0.10 eV, 5% of their mean size (0.07 eV without RPBE)"}, "clean": {"rev-vdW-DF2": 1.66, "r²SCAN+rVV10": 1.68, "optB88-vdW": 1.76, "RPBE": 1.93}}, "top_above_the_free_molecule_eV": {"covered": {"rev-vdW-DF2": 0.07, "r²SCAN+rVV10": -0.25, "optB88-vdW": -0.01, "RPBE": 2.29, "range": "2.54 eV, 388% of their mean size (0.32 eV without RPBE)", "signs": "differ"}, "clean": {"rev-vdW-DF2": -1.11, "r²SCAN+rVV10": -1.58, "optB88-vdW": -1.1, "RPBE": 0.6}}, "rise_of_the_top_from_the_clean_face_eV": {"rev-vdW-DF2": 1.18, "r²SCAN+rVV10": 1.34, "optB88-vdW": 1.09, "RPBE": 1.68, "range": "0.59 eV, 45% of their mean size (0.25 eV without RPBE)", "signs": "agree"}, "entrance": "PET-MAD pressed the molecule through the layer onto the slab and lifted it off in several ways, and DFT relaxed only the highest point of the lowest one or two, with the height of its centre held and springs that keep its bonds from stretching far, which can raise it. A point whose layer then moved by over 0.8 Å is passed over, so the easiest way in may be lower. It lay 2.8 Å from the slab, and at -0.23 eV against the free molecule in rev-vdW-DF2. So no clear barrier over the gas was seen, but the potential may hide one further in. The layer moved by up to 0.4 Å in that relaxation, so a point further in may lie higher.", "rates": {"about": "By transition-state theory, at kT/h over the highest in free energy of the top and the two sides, with no tunnelling, diffusion or count of equivalent paths. Where two fragments meet, a constant is per site, and is to be multiplied by both coverages. The adsorbate's atoms vibrate harmonically on a rigid slab, with imaginary modes and those under 50 cm⁻¹ raised to that, which understates the entropy of what is loosely bound. They leave out the layer's own vibrations and the entropy of its arrangements. The products apart have no energy here, so no rise to them is counted.", "°C": [200, 300, 400], "forward": {"rev-vdW-DF2_zero_point_change_to_the_top_eV": -0.19, "rev-vdW-DF2_prefactor_over_the_top_at_300_°C_per_s": "2.2e+12", "log10_rate_constant_per_s": {"rev-vdW-DF2": [-8.7, -4.9, -2.3], "r²SCAN+rVV10": [-8.6, -4.9, -2.3], "optB88-vdW": [-9.3, -5.5, -2.8], "RPBE": [-9.7, -5.8, -3.0], "range": [1.1, 0.9, 0.7], "range_without_RPBE": [0.7, 0.6, 0.5]}}, "from_the_gas": {"about": "Of an ideal gas that is trapped at every collision, and then either leaves or takes this step, on 15 sites a nm². It assumes a free way to where the path begins, which may be a ready hole in the layer, so the real chance may be orders of magnitude lower.", "collisions_per_site_and_s_at_10_Pa": [6500.0, 5900.0, 5500.0], "log10_chance_per_collision_if_the_way_in_is_free": {"rev-vdW-DF2": [-4.8, -4.9, -4.9], "r²SCAN+rVV10": [-1.4, -2.1, -2.5], "optB88-vdW": [-3.9, -4.1, -4.2], "RPBE": [-28.4, -24.3, -21.4], "range": [27.0, 22.2, 18.9], "range_without_RPBE": [3.4, 2.8, 2.4]}}}, "in_rev-vdW-DF2": {"apart": {"NiCp(NO)*": "Ni to 1 Ni and 2 Si; N to 2 Si; O to 1 Ni and 1 Si"}, "along_the_path": {"before": {"eV_against_the_top_on_the_structures_mesh": -1.18, "parting_C10–H11_Å": 1.12, "bonded": "Ni to 1 Si; C to 1 Si; N to 2 Si; O to 1 Si; Ni to a spectator's I"}, "top": {"eV_against_the_top_on_the_structures_mesh": 0.0, "parting_C10–H11_Å": 1.56, "bonded": "Ni to 1 Si; C to 1 Si; H to 1 Si; N to 2 Si; O to 1 Si; Ni to a spectator's I"}, "after": {"eV_against_the_top_on_the_structures_mesh": -0.86, "parting_C10–H11_Å": 2.55, "bonded": "Ni to 1 Si; C to 1 Si; H to 1 Ni and 1 Si; N to 2 Si; O to 1 Si; Ni to a spectator's I"}}, "at_the_top": {"bonds_to_the_slab_Å": {"Ni1–Si(s)": [2.35], "C10–Si(s)": [1.88], "H11–Si(s)": [1.88], "N12–Si(s)": [1.81, 1.92], "O13–Si(s)": [1.76]}, "own_bonds_Å": {"Ni1–C2": 2.15, "Ni1–C4": 2.15, "C2–C4": 1.4, "Ni1–C6": 2.12, "C4–C6": 1.44, "Ni1–C8": 2.16, "C6–C8": 1.41, "Ni1–C10": 2.24, "C2–C10": 1.48, "C8–C10": 1.46, "Ni1–N12": 1.97, "N12–O13": 1.47}, "bader_charge_e": -2.51, "bader_charges_e": {"Ni1": 0.47, "C2": -0.09, "C4": -0.09, "C6": -0.1, "C8": -0.09, "C10": -0.71, "N12": -1.21, "O13": -0.94}, "work_function_eV": {"the_layer_alone": 4.87, "with_it": 4.51}, "wavenumbers_cm-1": "1315i 92 119 133 153 184 237 242 249 306 314 368 402 511 542 550 647 739 740 769 797 807 836 866 897 980 1029 1046 1084 1113 1134 1252 1331 1372 1413 3106 3128 3145 3168", "to_the_nearest_spectators_Å": ["Ni1–I(l) 2.69", "H3–I(l) 2.59", "H11–I(l) 3.37"], "structure_Å": "Ni1 0.00 0.00 1.87; C2 1.95 -0.09 2.79; H3 2.51 -1.01 2.81; C4 1.00 0.28 3.76; H5 0.75 -0.28 4.66; C6 0.39 1.51 3.31; H7 -0.41 2.06 3.81; C8 1.00 1.90 2.11; H9 0.77 2.82 1.57; C10 2.03 0.94 1.73; H11 3.32 1.69 1.29; N12 -0.10 -1.58 0.71; O13 -1.11 -2.58 1.08; Si(s) -0.54 -0.09 -0.41; Si(s) 2.52 0.65 -0.06; Si(s) 1.18 -2.27 -0.37; Si(s) -1.77 -3.25 -0.40; I(l) -2.67 0.27 1.98; I(l) 4.65 -2.14 1.89; I(l) 6.28 2.50 2.68"}}, "run_times": ["a search for a fragment's layers with the learned potential PET-MAD (102 atoms): 2,554 s on 16 vCPUs (AMD EPYC).", "anneals by molecular dynamics, and relaxations with a learned potential, and not DFT (95 atoms): 76 s on one shared H100.", "relaxations with a learned potential, and not DFT (95 atoms): 1 s on one shared H100.", "rev-vdW-DF2 relaxation of a slab in our DFT code, 5 runs (95 atoms): 68 to 444 s each on 16 vCPUs (AMD EPYC, Intel Xeon).", "rev-vdW-DF2 single point on a slab in our DFT code, with a search for lower electronic states, 3 runs (95 atoms): 62 to 370 s each on 16 vCPUs (AMD EPYC, Intel Xeon).", "a search for a fragment's poses with the learned potential PET-MAD (103 atoms): 1,452 s on 16 vCPUs (AMD EPYC).", "a search for a step's saddles with the learned potential PET-MAD, 2 runs (103 to 108 atoms): 1,978 to 2,572 s each on 16 vCPUs (AMD EPYC).", "a search for a fragment's poses among spectators with the learned potential PET-MAD (108 atoms): 1,191 s on 16 vCPUs (Intel Xeon).", "rev-vdW-DF2 search for a saddle and its ends in our DFT code, with the learned potential PET-MAD choosing the steps (108 atoms): 3,993 s on 16 vCPUs (Intel Xeon).", "r²SCAN+rVV10 single point on a slab in our DFT code, with a search for lower electronic states, 2 runs (95 to 108 atoms): 143 to 382 s each on 16 vCPUs (AMD EPYC, Intel Xeon).", "optB88-vdW single point on a slab in our DFT code, with a search for lower electronic states, 2 runs (95 to 108 atoms): 65 to 193 s each on 16 vCPUs (AMD EPYC, Intel Xeon).", "RPBE single point on a slab in our DFT code, with a search for lower electronic states, 2 runs (95 to 108 atoms): 48 to 214 s each on 16 vCPUs (AMD EPYC, Intel Xeon).", "rev-vdW-DF2 single point on a slab in our DFT code, with a search for lower electronic states (108 atoms): 186 s on 32 vCPUs (AMD EPYC).", "rev-vdW-DF2 force constants of an adsorbate by finite differences in our DFT code, 3 runs (108 atoms): 851 to 2,661 s each on 16 vCPUs (AMD EPYC, Intel Xeon)."]}